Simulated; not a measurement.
{"formula": "BiF3", "space_group": "P-3c1", "property": "vacancy", "of": {"defect": "F vacancy", "charge": 0}, "method": {"name": "r²SCAN supercell, relaxed in a fixed cell", "program": "dft", "known_error": "In 25 pure metals the vacancy's energy was 0.3 eV from the measured one on average and up to 1.1 eV off, and five vacancies other than O's in compounds with a gap were 0.2 to 1.1 eV too low; no alloy or metallic compound was checked, and of magnetic compounds only two oxides, whose O vacancies were 0.3 and 0.9 eV too high."}, "notes": ["Only the neutral defect was calculated, though in a crystal with a gap a charged one may cost less.", "An element's sites are numbered in the order in which the structure lists them.", "The values leave out spin–orbit coupling.", "The remaining notes are on the crystal's structure and ground state.", "Without spin–orbit coupling, the gap in r²SCAN of a compound of Pb, Bi or Po can be far wider than the real one, as it is in PbTe and Bi₂Te₃.", "With spin–orbit coupling a gap in r²SCAN is usually too narrow, so it needn't be nearer the real one than the gap without."], "caution": "The crystal's structure or ground state is in some doubt; see the notes after the results.", "values": {"formation_energy_with_its_atom_put_in_its_element_eV": null, "element_as": null, "change_of_net_moment_muB": null}, "structure": {"cell": {"a": 7.042, "c": 7.173}, "sites": [["Bi", "6f", 0.3456, 0, 0.25], ["F", "2a", 0, 0, 0.25], ["F", "4d", "1/3", "2/3", 0.1811], ["F", "12g", 0.0644, 0.3749, 0.9203]], "relaxed_in": "r²SCAN", "starting_structure": "a calculated one from the Materials Cloud three-dimensional crystals database, as copied in the data set Massive Atomic Diversity"}, "ground_state": {"method": "r²SCAN", "program": "dft", "energy_above_hull_meV_per_atom": 11, "magnetic_order": "none"}, "notes_on_the_results": {"notes": ["Its energy isn't settled. Of the 28 atoms over 5.0 Å away, it moves 1 by more than the 0.5 Å that is allowed. The largest such move is F's 0.56 Å, so the supercell may be too small for it, or the crystal unstable. The crystal itself has a lower form, into which the defect lets it relax. With the atom put back, the supercell of 72 atoms relaxes to 5 meV per atom under the crystal, or 0.39 eV in all. There F has moved furthest, by 0.45 Å, and to within 0.1 Å the space group is P6_3cm. In a supercell of 72 atoms that repeats every 10.1 Å, the calculation gave 5.15 eV for the vacancy on F3, against F₂ molecules. The vacancy is set against the supercell relaxed without it, which lies 0.39 eV under the undistorted crystal. The cell's net moment changed by 1.00 μB. A lone vacancy's energy in this crystal may be very different, so nothing here counts as a value. A learned potential (PET-OMat) gave DFT its first guess.", "The remaining notes are on the crystal's structure and ground state.", "The crystal lies 11 meV per atom above another structure of this formula, in space group Pnma."]}, "run_times": {"this_property": ["The learned potential PET-OMat, relaxations of a supercell with a vacancy (71 atoms, 3 defect positions): 2.4 min on 16 vCPUs (AMD EPYC).", "r²SCAN relaxation in a fixed cell, 15 runs (9 k-points): from 25 s (72 atoms, 6 steps) to 88 s (71 atoms, spin-polarised, 6 steps) on 16 vCPUs (AMD EPYC), summing to 13 min.", "r²SCAN single point, 22 runs: from 19 s (71 atoms, 9 k-points, spin-polarised) to 80 s (71 atoms, 3×3×3 k-mesh, spin-polarised) on 16 vCPUs (AMD EPYC), summing to 12 min.", "r²SCAN single point (24 atoms, 81 k-points): 13 s on 4 vCPUs (AMD EPYC).", "Together these used 7.2 vCPU-hours.", "Its runs, timed or not, include those on the perfect crystal, but not any shared ones behind its element's energy."]}}